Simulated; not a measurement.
{"formula": "CaW2Si2C", "space_group": "P4/mmm", "property": "optical response and colour of a metal", "method": {"name": "r²SCAN", "program": "dft", "known_error": "In our tests on 21 metals, its reflectance near 633 nm missed the measured one by 4 percentage points in the median, but by 19 to 28 in copper, TiN and AuAl₂, and in an earlier test by 38 in VN."}, "notes": ["The spectrum is that of independent particles, without local fields or spin–orbit coupling. The free electrons' damping isn't calculated, but taken as 0.1 eV. The transitions between bands are smeared by 0.1 eV, and their lifetimes, which would smooth peaks and dips, are left out.", "A reflectance is a flat surface's at normal incidence, and the colour is that of its mirror reflection in daylight. They and ε are means over polarisations. The film is free-standing and has that mean ε, and the sunlight is AM1.5G. The sphere is far smaller than the wavelength, and a value for a range is a mean over photon energy.", "The lowest plasmon is taken as the first energy at which ε₁ rises through zero with an ε₂ under 2, or under 5 if that zero is sharp. The strongest peak of energy loss can lie far higher. Over 8 eV ε₁ often grazes zero, so the plasmon can be many eV wide, and another zero could have counted. Its energy hasn't been tested against measurement."], "structure": {"cell": {"a": 4.185, "c": 5.438}, "sites": [["Ca", "1a", 0, 0, 0], ["W", "2e", 0, 0.5, 0.5], ["Si", "2h", 0.5, 0.5, 0.2194], ["C", "1b", 0, 0, 0.5]], "relaxed_in": "r²SCAN", "starting_structure": "a calculated one from the Alexandria database"}, "values": {"unscreened_plasma_energy_of_free_electrons_eV": 3.84, "least_unscreened_plasma_energy_over_polarisations_eV": 2.71, "polarisation_of_plasmon_and_onset": "across c", "lowest_plasmon_eV": 19.5, "interband_onset_eV": null, "reflectance_percent": {"450 nm": 47, "550 nm": 54, "633 nm": 51, "650 nm": 52}, "permittivity_at_633_nm": {"ε1": 6.8, "ε2": 22}, "interband_ε2": {"0.5 eV": 22, "0.75 eV": 20, "1 eV": 21, "1.25 eV": 21, "1.5 eV": 22, "2 eV": 22, "3 eV": 13, "5 eV": 9.7}, "colour_CIELAB": {"L*": 78, "a*": -4, "b*": 6, "C*": 7}, "sunlight_absorbed_by_an_opaque_piece_percent": 48, "daylight_through_a_10_nm_film_percent": 20, "width_of_hyperbolic_range_eV": 0.0, "absorption_of_a_small_sphere_in_water_um2_per_um3": {"400 to 700 nm": 14, "700 to 1350 nm": 4.7}, "mean_interband_ε2_from_800_to_2500_nm": 21}, "ground_state": {"method": "r²SCAN", "program": "dft", "energy_above_hull_meV_per_atom": 87, "magnetic_order": "none"}, "notes_on_the_results": {"notes": ["The free electrons' plasma energy is 3.84 eV (4.3 across c and 2.7 along c). The plasmon is given for light polarised across c, where the crystal conducts best. That polarisation's ε₁ first rises through zero at 0.90 eV, but with an ε₂ of 26 that is too damped to count as a plasmon. The lowest zero that is sharp, or has little loss, is the plasmon at 19.50 eV.", "Up to 8 eV, the mean ε₂ of the transitions between bands has local peaks of 23 at 2.1 eV and 16 at 3.8 eV. For light polarised across c, the ε₂ of the transitions between bands is already over 1 at 0.3 eV, the lowest energy that is looked at, so no onset is given. A clear window, in which it stays under 1 just above the plasmon, is looked for only where the plasmon lies under 5 eV.", "At 633 nm, depending on the polarisation, it reflects 54% across c and 46% along c, a contrast of 7 points by the unrounded values.", "The absorption of a small sphere of it in water has no strong, clear peak between 0.5 and 5 eV, but rises to 52 μm² per μm³ by 5 eV. The sphere's plasmon needs ε₁ near −3.5 and a small ε₂.", "From 3.84 eV to 5.20 eV, ε₁ is negative for one polarisation and positive for another, and that is the widest of several such stretches. But to count as hyperbolic it has to be larger in size than ε₂ in both, and no such range is 0.05 eV wide. Within that stretch it comes nearest at 4.83 eV, where ε is −1.6 + 10i across c and 1.7 + 11i along c."]}, "run_times": {"this_property": ["r²SCAN single point with independent-particle optics (6 atoms, 640 k-points, 320-point k-mesh for the optics, 71 bands, k·p interpolation between the k-points): 40 s on 4 vCPUs (Intel Xeon)."]}}